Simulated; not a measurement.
{"formula": "TaNbO2N2", "space_group": "C2/m", "property": "orbital make-up of the electronic states", "method": {"name": "r²SCAN, with Löwdin's projections of the states", "program": "our DFT code", "known_error": "In our tests on 61 crystals, our DFT code and VASP agreed within 0.05 eV on a centre and 1 point on a share nine times in ten, but another choice of orbitals often changes a share by 10 to 60% of itself, and typically moves a centre by 0.1 eV, or by 0.3 for an early metal's d and 0.7 for a metal's p."}, "notes": ["Our DFT code projects the states on free atoms' orbitals, made orthogonal by Löwdin's method, and our own script averages over energy, so counts and shares are approximate.", "A shell's centre is the mean energy of the middle 80% of its filled states, over all its element's atoms, and its marks are the means around their 10% and 90% points. Its count includes its share of the bonds, so a formally empty shell has one too.", "What a shell has below the lowest energy that is counted, as in the 2s bands of N, O and F, is left out, so its count can be short.", "Energies are from the valence-band top, and states are counted down to −12 eV. A shell may have gaps between its marks, so its centre is a mean and needn't be a level. Weight in a distant band can pull a mark far out, and the centre too.", "The shares of the highest filled and the lowest empty state are means over any states that are degenerate with them. Those within 0.3 eV can differ, since a flatter band nearby can outweigh that state.", "The rest of the states lies in shells that aren't named, such as most elements' outer s, or in no orbital, as between the atoms. Most metals' empty p shells aren't projected on, so their neighbours' counts and shares take in part of that weight.", "These states are calculated without spin–orbit coupling, which would split Ta 5d.", "The remaining notes are on the crystal's structure and ground state.", "The gap in r²SCAN is typically 20 to 30% too narrow, by our tests."], "values": {"filled_shells": {"Ta 5d": {"electrons_per_atom": 2.4, "centre_eV": -3.93, "lower_mark_eV": -5.5, "upper_mark_eV": -1.7}, "Nb 4d": {"electrons_per_atom": 2.7, "centre_eV": -3.41, "lower_mark_eV": -5.1, "upper_mark_eV": -1.2}, "O 2p": {"electrons_per_atom": 4.9, "centre_eV": -3.18, "lower_mark_eV": -5.3, "upper_mark_eV": -1.1}, "N 2p": {"electrons_per_atom": 4.1, "centre_eV": -2.2, "lower_mark_eV": -4.7, "upper_mark_eV": -0.3}}, "shares_within_0.3_eV_of_the_valence_band_top_percent": {"N 2p": 81, "O 2p": 10, "Nb 4d": 2, "Ta 5d": 2, "the rest": 4}, "shares_within_0.3_eV_of_the_conduction_band_bottom_percent": {"Nb 4d": 57, "Ta 5d": 28, "N 2p": 8, "O 2p": 5, "the rest": 2}, "shares_of_the_highest_filled_state_percent": {"N 2p": 83, "O 2p": 12, "Nb 4d": 1, "the rest": 3}, "shares_of_the_lowest_empty_state_percent": {"Nb 4d": 54, "Ta 5d": 32, "N 2p": 7, "O 2p": 6, "the rest": 1}}, "structure": {"cell": {"a": 13.086, "b": 3.855, "c": 6.746, "beta": 107.77}, "sites": [["Ta", "4i", 0.1046, 0, 0.211], ["Nb", "4i", 0.1857, 0, 0.8065], ["O", "4i", 0.1411, 0, 0.5068], ["O", "4i", 0.3681, 0, 0.7905], ["N", "4i", 0.0539, 0, 0.8625], ["N", "4i", 0.2575, 0, 0.148]], "relaxed_in": "r²SCAN", "starting_structure": "a calculated one, made by putting other elements into a structure from the Materials Project or the Crystallography Open Database and relaxing it with the learned potential PET-OMat"}, "ground_state": {"method": "r²SCAN", "program": "our DFT code", "energy_above_hull_meV_per_atom": 41, "magnetic_order": "none"}, "run_times": {"this_property": ["Our DFT code, r²SCAN single point with density of states (12 atoms, 196 k-points, 2,025-point k-mesh for the density of states): 29 s on 16 vCPUs (AMD EPYC)."]}}